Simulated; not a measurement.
{"formula": "Rb2HfI5Br", "space_group": "I4mm", "property": "refractive index and optical absorption", "method": {"name": "r²SCAN+rVV10 by independent particles, moved to HSE06's gap, without excitons, local fields, phonons or spin–orbit coupling", "program": "dft", "known_error": "In our tests on 54 crystals with direct gaps over 1.2 eV, it missed the refractive index measured below the gap by 3% on average, while Abbe numbers were about a quarter too high, and absorption near the edge was often only half the measured."}, "notes": ["If p, d or f levels of I form a band edge, spin–orbit coupling mixes them, which can brighten a weak or forbidden transition, though not one that parity forbids, and can shrink the spread between polarisations.", "The onsets share the error of HSE06's gap. In our tests on 150 semiconductors to which it gave 1 to 4 eV, HSE06 missed the measured gap by 0.3 eV on average, and was up to about 1 eV too narrow in ionic ones.", "The remaining notes are on the crystal's structure and ground state.", "The gap of a halide in r²SCAN+rVV10 is typically 25 to 35% too narrow, by our tests.", "With spin–orbit coupling a gap in r²SCAN+rVV10 is usually too narrow, so it needn't be nearer the real one than the gap without."], "caution": "Some of these results are doubtful; see the notes after them.", "structure": {"cell": {"a": 8.13, "c": 11.049}, "sites": [["Rb", "4b", 0, 0.5, 0], ["Hf", "2a", 0, 0, 0.245], ["I", "2a", 0, 0, 0.5012], ["I", "8c", 0.2475, 0.2475, 0.2501], ["Br", "2a", 0, 0, 0.0115]], "relaxed_in": "r²SCAN+rVV10", "starting_structure": "a calculated one from the Alexandria database"}, "values": {"refractive_index_at_long_wavelengths": 2.05, "electronic_permittivity": 4.19, "refractive_index_at_589_nm": 2.17, "refractive_index_at_589_nm_by_polarisation": {"across c": 2.18, "along c": 2.15}, "birefringence_at_long_wavelengths": 0.025, "birefringence_at_589_nm": 0.032, "abbe_number": 9.8, "onset_of_direct_absorption_at_1_per_μm_eV": 3.07, "onset_above_band_gap_eV": 0.15, "onset_of_direct_absorption_at_10_per_μm_eV": 3.42, "direct_absorption_at_589_nm_per_μm": 0, "efficiency_of_an_ideal_solar_cell_0.5_μm_thick_by_direct_absorption_percent": 3.8}, "ground_state": {"method": "r²SCAN+rVV10", "program": "dft", "energy_above_hull_meV_per_atom": 12, "magnetic_order": "none"}, "notes_on_the_results": {"notes": ["Every transition is moved up by 0.61 eV, which makes the least direct gap 2.92 eV, as in HSE06. That is also its band gap.", "The transition across r²SCAN+rVV10's least direct gap, at Γ, is weak: its Kane energy 2|p|²/m is 0.08 eV, as a mean over polarisations (0.13 across c and 0.00 along c). That is summed over the 2 transitions within about 0.03 eV of the lowest. The first transition at that point whose mean Kane energy is 1 eV or more lies 0.49 eV higher.", "Some polarisation reaches 1 per μm at 3.05 eV, and at 3.14 eV all of them do, a spread of 0.09 eV. By axis, it is first reached at 3.14 eV across c and 3.05 eV along c.", "Up to 10 eV, the mean ε₂, smoothed by 0.1 eV, has peaks of 5.4 at 3.7 eV and 7.0 at 7.8 eV.", "Sunlight (AM1.5G) offers 2.3 mA/cm² above the band gap of 2.92 eV, of which a film 500 nm thick on a mirror, with no reflection at its front, absorbs 1.6. With only the radiative loss of a perfect absorber with that gap, a film's efficiency would be 3.8%.", "Spin–orbit coupling, which is left out, narrows the least direct gap by 0.29 eV, and may move the onsets by as much. The Abbe number would be lower, with the edge so near to blue light."]}, "run_times": {"this_property": ["HSE06 single point with band energies (9 atoms, 3×3×3 k-mesh, bands at 8 k-points): 38 s on 16 vCPUs (Intel Xeon).", "r²SCAN+rVV10 single point with independent-particle optics (9 atoms, 75 k-points, 134 bands, k·p interpolation between the k-points): 2.1 min on 4 vCPUs (Intel Xeon).", "r²SCAN+rVV10 single point with independent-particle optics (9 atoms, 75 k-points, 1 k-point for the optics, 26 empty bands): 71 s on 4 vCPUs (Intel Xeon).", "Together these used 23 vCPU-minutes."]}}